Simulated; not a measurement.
{"formula": "La4CoAg", "space_group": "C2/c", "property": "magnetic ground state among collinear orders", "method": {"name": "r²SCAN", "program": "dft", "known_error": "On metals of V to Ni other than oxides and halides in our tests, it told rightly whether a magnet has a net moment or is an antiferromagnet in 82 of 96, made strong magnets' net moments 14% too large on average, and gave moments to 13 of 22 that have no magnetic order. Its competing phases and elements may have used any of our builds. Put on one zero, their energies agreed within 0.13 meV per atom in nine of ten, but about one magnetic run in fifty ended in another state."}, "notes": ["The moments are spins alone, and a site's is that within a sphere whose radius is about 0.4 of its atom's shortest bond.", "A label such as La2 counts that element's sites, in the structure's order.", "The polarisation is averaged over about 0.1 eV.", "Moments that are too large can reverse the polarisation's sign, as they do in iron.", "r²SCAN puts the magnetic metals Cr, Fe and Co too low in energy beside many of their compounds, so one that has been made can seem unstable, most of all where that element is among its competing phases.", "In our tests r²SCAN made most magnetic metals' net moments too large, a few by over half. A weak moment can be several times too large, and even a large one may not be real."], "caution": "Some of these results are doubtful; see the notes after them.", "structure": {"cell": {"a": 8.973, "b": 14.249, "c": 6.424, "beta": 119.78}, "sites": [["La", "8f", 0.1166, 0.1878, 0.0839], ["La", "8f", 0.2355, 0.4366, 0.333], ["Co", "4e", 0, 0.0142, 0.25], ["Ag", "4e", 0, 0.6215, 0.25]], "relaxed_in": "r²SCAN", "starting_structure": "a calculated one from the Alexandria database"}, "values": {"magnetic_order": "ferromagnetic", "kind_of_order_is_decided_in_this_method": true, "net_moment_μB_per_formula_unit": 0.7, "magnetisation_T": 0.045, "site_moments_μB": {"La2": -0.05, "Co": 0.85}, "spin_polarisation_at_fermi_level_percent": 1, "list_of_orders": [{"order": "parallel spins", "energy_meV_per_magnetic_atom": 0}, {"order": "spins opposed in none of the Co–Co pairs at 3.24 Å and half at 7.83 Å", "energy_meV_per_magnetic_atom": 9.9}, {"order": "spins opposed in none of the Co–Co pairs at 3.24 Å and 3/4 at 7.83 Å", "energy_meV_per_magnetic_atom": 12.4}, {"order": "spins opposed in none of the Co–Co pairs at 3.24 Å and all at 7.83 Å", "energy_meV_per_magnetic_atom": 14.6}, {"order": "spins opposed in all of the Co–Co pairs at 3.24 Å and none at 7.83 Å (0.7 μB on Co)", "energy_meV_per_magnetic_atom": 27}]}, "ground_state": {"method": "r²SCAN", "program": "dft", "energy_above_hull_meV_per_atom": 54}, "notes_on_the_results": {"notes": ["By their coarse meshes of k-points, the list's energies can be several meV off.", "This is the lowest state found from 11 collinear starts. The list's distances and energies, per Co, are from rougher runs with fewer k-points, on the structure relaxed from parallel spins. With the full k-points, and relaxed only where that promised a gain, the best other state lies 8.8 meV per Co higher. The list leaves out further states, from +42 up."]}}